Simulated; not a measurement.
{"formula": "Ba4Bi3O10", "space_group": "I4/mmm", "property": "phonon spectrum", "method": {"name": "harmonic phonons by finite displacements in r²SCAN", "program": "Our DFT code for the forces and phonopy 4.13 for the interpolation, with our own scripts for the force constants and sums", "known_error": "In our tests of r²SCAN, 11 of 136 crystals with a measured structure had an imaginary mode, and in 7 crystals whose lowest mode was at 20i to 73i cm⁻¹, VASP's lay within 9 cm⁻¹ of it."}, "notes": ["The force constants are from frozen waves at 10 distinct wavevectors, on a superlattice that is at least 12 Å across.", "The electrons are smeared by 0.15 eV, which weakens any anomaly that comes from the Fermi surface.", "The zone's boundary is listed only where a wave doubles the cell.", "In a metal an imaginary mode can depend on the functional: in our test on a compound without moments, one of about 70i cm⁻¹ in r²SCAN was a real 75 in PBEsol.", "The k-points can move a metal's low modes far: in our tests a denser mesh raised one by half in one metal, and made a large imaginary one real in another.", "The dispersion's lines are in the reciprocal axes of the conventional cell, and run from Γ up to the wave that doubles the primitive cell.", "A negative frequency is an imaginary one.", "Wavevectors q are in the reciprocal axes of the conventional cell.", "The vibrations are calculated without spin–orbit coupling, which can shift them with such heavy atoms."], "caution": "Some of these results are doubtful; see the notes after them.", "structure": {"cell": {"a": 4.373, "c": 30.909}, "sites": [["Ba", "4e", 0, 0, 0.296], ["Ba", "4e", 0, 0, 0.4306], ["Bi", "2a", 0, 0, 0], ["Bi", "4e", 0, 0, 0.1427], ["O", "4c", 0, 0.5, 0], ["O", "4e", 0, 0, 0.0706], ["O", "4e", 0, 0, 0.2138], ["O", "8g", 0, 0.5, 0.1414]], "relaxed_in": "r²SCAN", "starting_structure": "a calculated one from the Alexandria database"}, "values": {"has_imaginary_modes": true, "most_imaginary_frequency_cm-1": -414, "most_imaginary_at": "q = (1/2, 1/2, 1/2)", "highest_frequency_cm-1": 535, "optical_frequencies_at_gamma_cm-1": [41, 41, 42, 42, 51, 51, 63, 63, 77, 77, 78, 78, 82, 94, 104, 111, 135, 137, 142, 142, 159, 159, 165, 171, 171, 181, 181, 184, 184, 194, 196, 198, 198, 199, 199, 210, 293, 308, 394, 398, 403, 429, 429, 432, 432, 436, 436, 498], "frequencies_at_zone_boundary_cm-1": {"q = (1/2, 1/2, 0)": [-414, -259, -114, -103, -94, -69, -29, -19, -15, -10, 36, 46, 46, 62, 68, 69, 70, 85, 97, 98, 105, 106, 122, 128, 141, 144, 148, 173, 194, 195, 202, 205, 228, 237, 241, 249, 269, 274, 277, 279, 281, 304, 308, 331, 393, 419, 460, 502, 531, 534, 535], "q = (1/2, 0, 1/2)": [-72, 48, 51, 52, 60, 60, 61, 67, 68, 70, 75, 75, 83, 86, 89, 93, 101, 115, 119, 132, 141, 142, 154, 161, 172, 172, 176, 187, 188, 192, 196, 208, 213, 214, 232, 238, 243, 274, 278, 287, 326, 326, 338, 400, 415, 417, 421, 427, 482, 500, 516], "q = (0, 0, 1)": [23, 23, 27, 27, 48, 48, 49, 49, 51, 57, 64, 64, 75, 75, 79, 79, 89, 103, 125, 131, 134, 143, 143, 157, 157, 165, 173, 173, 180, 180, 184, 184, 194, 195, 198, 198, 199, 199, 220, 258, 322, 389, 398, 416, 429, 429, 432, 432, 436, 436, 495]}, "dispersion_cm-1": {"(ζ, 0, 0)": {"ζ = 0": [0, 0, 0, 41, 41, 42, 42, 51, 51, 63, 63, 77, 77, 78, 78, 82, 94, 104, 111, 135, 137, 142, 142, 159, 159, 165, 171, 171, 181, 181, 184, 184, 194, 196, 198, 198, 199, 199, 210, 293, 308, 394, 398, 403, 429, 429, 432, 432, 436, 436, 498], "ζ = 1/2": [-72, 50, 51, 52, 58, 60, 60, 67, 68, 71, 75, 75, 83, 86, 89, 93, 104, 108, 124, 131, 141, 143, 153, 161, 171, 172, 176, 187, 188, 192, 196, 208, 213, 214, 232, 238, 243, 275, 277, 287, 326, 326, 338, 400, 415, 417, 421, 427, 482, 500, 516], "ζ = 1": [23, 23, 27, 27, 48, 48, 49, 49, 51, 57, 64, 64, 75, 75, 79, 79, 89, 103, 125, 131, 134, 143, 143, 157, 157, 165, 173, 173, 180, 180, 184, 184, 194, 195, 198, 198, 199, 199, 220, 258, 322, 389, 398, 416, 429, 429, 432, 432, 436, 436, 495]}, "(ζ, ζ, 0)": {"ζ = 0": [0, 0, 0, 41, 41, 42, 42, 51, 51, 63, 63, 77, 77, 78, 78, 82, 94, 104, 111, 135, 137, 142, 142, 159, 159, 165, 171, 171, 181, 181, 184, 184, 194, 196, 198, 198, 199, 199, 210, 293, 308, 394, 398, 403, 429, 429, 432, 432, 436, 436, 498], "ζ = 1/4": [-109, 30, 39, 49, 49, 52, 54, 58, 65, 70, 72, 72, 73, 73, 78, 81, 93, 96, 104, 109, 113, 135, 135, 136, 144, 148, 167, 173, 177, 183, 188, 198, 207, 227, 228, 246, 249, 255, 256, 260, 279, 313, 331, 371, 398, 427, 430, 442, 447, 455, 485], "ζ = 1/2": [-414, -259, -114, -103, -94, -69, -29, -19, -15, -10, 36, 46, 46, 62, 68, 69, 70, 85, 97, 98, 105, 106, 122, 128, 141, 144, 148, 173, 194, 195, 202, 205, 228, 237, 241, 249, 269, 274, 277, 279, 281, 304, 308, 331, 393, 419, 460, 502, 531, 534, 535]}, "(0, 0, ζ)": {"ζ = 0": [0, 0, 0, 41, 41, 42, 42, 51, 51, 63, 63, 77, 77, 78, 78, 82, 94, 104, 111, 135, 137, 142, 142, 159, 159, 165, 171, 171, 181, 181, 184, 184, 194, 196, 198, 198, 199, 199, 210, 293, 308, 394, 398, 403, 429, 429, 432, 432, 436, 436, 498], "ζ = 1/2": [13, 13, 28, 35, 35, 46, 46, 50, 50, 63, 63, 76, 76, 77, 78, 78, 87, 105, 118, 135, 135, 142, 142, 158, 158, 165, 172, 172, 180, 180, 184, 184, 194, 195, 198, 198, 199, 199, 214, 274, 318, 389, 400, 409, 429, 429, 432, 432, 436, 436, 496], "ζ = 1": [23, 23, 27, 27, 48, 48, 49, 49, 51, 57, 64, 64, 75, 75, 79, 79, 89, 103, 125, 131, 134, 143, 143, 157, 157, 165, 173, 173, 180, 180, 184, 184, 194, 195, 198, 198, 199, 199, 220, 258, 322, 389, 398, 416, 429, 429, 432, 432, 436, 436, 495]}}, "density_of_states": {"bin_width_cm-1": 40, "percent_of_modes": [2, 21, 13, 11, 12, 8, 6, 5, 2, 3, 7, 3, 4, 0], "percent_imaginary": 3.8}, "mean_frequency_cm-1": null, "zero_point_energy_meV_per_atom": null, "vibrational_entropy_J_per_K_mol_atoms": null, "isochoric_heat_capacity_J_per_K_mol_atoms": null}, "ground_state": {"method": "r²SCAN", "program": "our DFT code", "energy_above_hull_meV_per_atom": 22, "magnetic_order": "none"}, "notes_on_the_results": {"notes": ["The imaginary modes weren't calculated again with more k-points, although too few can make one where the bands are steep.", "There are imaginary modes at 7 of the 10 wavevectors that were calculated. The lowest calculated mode is 414i cm⁻¹ at q = (1/2, 1/2, 1/2). It has 100% of its kinetic energy on O. O moves furthest. So the crystal, as calculated, would distort at 0 K.", "The sums over the modes don't count as values, since they need every mode to be real. With every imaginary mode, which is 3.8% of all, taken as a real one of the same size, the sums over the zone give a mean frequency of 193 cm⁻¹, a zero-point energy of 35.9 meV per atom, and at 298 K an entropy of 34.4 and a heat capacity of 22.6 J/(K·mol of atoms).", "It's calculated as a metal, without LO–TO splitting, so if the real crystal has a gap, the top of each band of modes may be too low.", "The remaining notes are on the crystal's structure and ground state.", "Another structure of this formula, one built by analogy with a form of Ba₄Sn₃O₁₀, in space group P-1, lies 22 meV per atom below the crystal.", "By the formula's charges, its Bi has a partly filled s shell, so in the real crystal those ions may split into two valences and open a gap. In our tests BaBiO₃, SrBiO₃ and BiO₂ were metals with one Bi site, but had gaps in lower forms with two."]}, "run_times": {"this_property": ["Our DFT code, r²SCAN single point, 105 runs: from 18 s (17 atoms, 512 k-points) to 18 min (68 atoms, 128 k-points) on 16 vCPUs, summing to 12 h.", "phonopy, phonon spectrum and thermal properties from given force constants (17 atoms): 3 s on 4 vCPUs (Intel Xeon).", "phonopy, phonon density of states from given force constants (17 atoms): 2 s on 4 vCPUs (AMD EPYC).", "phonopy, phonon dispersion from given force constants (17 atoms): 2 s on 4 vCPUs (AMD EPYC).", "Together these used 190 vCPU-hours."]}}